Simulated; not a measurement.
{"formula": "AgSCN", "space_group": "C2/c", "property": "Seebeck coefficient against doping and temperature", "of": {"carriers": "holes"}, "method": {"name": "Boltzmann equation at a constant relaxation time, on HSE06's bands with spin–orbit coupling, as our own script fitted them to its levels and r²SCAN's", "program": "The DFT code and BoltzTraP2 26.3.1", "known_error": "In our only tests with gaps over 1 eV in r²SCAN, on three oxides and TiCoSb, whose gaps reach 2.2 eV, it fell short of all 14 measured coefficients, typically by a third. Our checks add no k-points between the lines that a note describes, so a value can occasionally be off by several times what they show, above all where many bands cross near an edge, as in a supercell."}, "notes": ["Each mass is that of one parabolic band with as many holes and the same conductivity or Seebeck coefficient.", "The values without an axis are for grains of all orientations side by side. In so low a symmetry the axes are the conductivity's principal ones, which are found anew at each doping and temperature.", "While one sign of carrier conducts, the coefficient depends on how the relaxation time changes with energy, and not on its length. The second set of values has scattering in proportion to the density of states, which in doped crystals missed measurements by more, nearly always falling short, and sometimes had the wrong sign.", "The highest power factor is sought among the dopings of 10¹⁷ to 10²¹ per cm³ that give the coefficient the carriers' own sign, and leave the Fermi level within 0.5 eV of the gap.", "Doping only moves the Fermi level in the static crystal's bands, which is crude at 10²¹ per cm³. Phonon drag and polarons are left out, and whether the crystal can be so doped or so heated isn't calculated.", "The remaining notes are on the crystal's structure and ground state.", "r²SCAN puts Cu's and Ag's filled d levels too high, so such a compound's gap is typically 0.6 to 1.1 eV too narrow, and can close."], "structure": {"cell": {"a": 8.723, "b": 8.075, "c": 8.14, "beta": 94.03}, "sites": [["Ag", "8f", 0.0957, 0.1427, 0.0996], ["C", "8f", 0.1425, 0.3934, 0.6106], ["N", "8f", 0.0572, 0.2977, 0.548], ["S", "8f", 0.2392, 0.0311, 0.802]], "relaxed_in": "r²SCAN", "starting_structure": "a measured one from the Crystallography Open Database"}, "values": {"net_doping_per_cm3": [1e+18, 1e+19, 1e+20, 1e+21], "seebeck_coefficient_microvolt_per_K": {"300 K": [567, 370, 180, 49], "600 K": [653, 455, 260, 95], "900 K": [704, 505, 309, 129]}, "seebeck_coefficient_with_scattering_by_density_of_states_microvolt_per_K": {"300 K": [533, 335, 146, 14], "600 K": [606, 408, 213, 43], "900 K": [650, 452, 255, 74]}, "seebeck_coefficient_by_axis_microvolt_per_K": {"best conducting": {"300 K": [560, 362, 172, 40], "600 K": [640, 442, 247, 81], "900 K": [688, 490, 294, 114]}, "second": {"300 K": [569, 372, 183, 52], "600 K": [657, 459, 264, 102], "900 K": [709, 511, 315, 140]}, "third": {"300 K": [593, 395, 204, 67], "600 K": [686, 488, 292, 113], "900 K": [731, 533, 335, 138]}}, "conductivity_over_relaxation_time_1e18_per_ohm_m_s": {"300 K": [0.022, 0.22, 2.1, 18], "600 K": [0.02, 0.2, 2.0, 16], "900 K": [0.017, 0.17, 1.7, 15]}, "conductivity_over_relaxation_time_by_axis_1e18_per_ohm_m_s": {"best conducting": {"300 K": [0.035, 0.35, 3.3, 23], "600 K": [0.029, 0.29, 2.8, 21], "900 K": [0.024, 0.24, 2.3, 18]}, "second": {"300 K": [0.023, 0.23, 2.3, 21], "600 K": [0.022, 0.21, 2.1, 19], "900 K": [0.019, 0.19, 1.9, 17]}, "third": {"300 K": [0.0079, 0.079, 0.83, 9.8], "600 K": [0.0091, 0.091, 0.92, 9.6], "900 K": [0.0093, 0.093, 0.93, 8.7]}}, "fermi_level_below_the_valence_band_top_eV": {"300 K": [-0.11, -0.05, 0.02, 0.18], "600 K": [-0.27, -0.15, -0.03, 0.17], "900 K": [-0.46, -0.28, -0.1, 0.14]}, "conductivity_mass_in_electron_masses": {"300 K": [1.3, 1.3, 1.3, 1.6], "600 K": [1.4, 1.4, 1.4, 1.7], "900 K": [1.6, 1.6, 1.6, 1.9]}, "seebeck_mass_in_electron_masses": {"300 K": [1.8, 1.8, 1.7, 1.7], "600 K": [1.7, 1.7, 1.7, 1.7], "900 K": [1.7, 1.7, 1.7, 1.6]}, "highest_power_factor_over_relaxation_time_1e10_W_per_m_K2_s": {"300 K": 7.2, "600 K": 17, "900 K": 26}, "doping_at_that_power_factor_per_cm3": {"300 K": 2e+20, "600 K": 4e+20, "900 K": 6e+20}, "seebeck_coefficient_at_that_power_factor_microvolt_per_K": {"300 K": 144, "600 K": 154, "900 K": 167}, "gap_of_these_bands_eV": 3.45}, "ground_state": {"method": "r²SCAN", "program": "dft", "energy_above_hull_meV_per_atom": 268, "magnetic_order": "none"}, "notes_on_the_results": {"notes": ["The bands are r²SCAN's, corrected by a fit to HSE06's own levels at 37 k-points. Near the edges the fit misses a point that is left out of it by about 3 meV, on average.", "The bands have a gap of 3.45 eV, against a gap of 2.68 eV in r²SCAN with spin–orbit coupling.", "Within 0.3 eV of their top, the valence bands have maxima at the zone-boundary point k = (1, 0, 0) (one valley). Here k is in the reciprocal axes of the conventional cell. Valleys with a barrier of under 15 meV between them count as one. Where two bands cross, the interpolation can make the crossing look like a valley.", "The sums count the calculated bands' states within 1.2 eV of the band edges, with BoltzTraP2's limit on the Fermi function's argument (fd._FD_XMAX) set to 60. For the second set, our script finds the mean squared velocity at each energy in bins of 0.005 meV, on up to eight randomly shifted k-meshes.", "BoltzTraP2 interpolated the bands from 766 k-points that symmetry leaves distinct, and misses further points near the edges by about 1 meV. The crystal's lattice planes lie up to 8.1 Å apart, so each k-point near a band edge was put on a line of 12 across the zone, at right angles to those planes. As a check, the sums were repeated with lines of half as many, and with a Fourier series that is smoother from one line to the next, each time with other random shifts. That changes the given tables of Seebeck coefficients and conductivities by 2% or less, with a coefficient's size taken as at least 86 μV/K and at most 500."]}, "run_times": {"this_property": ["r²SCAN+SOC single point with band energies, 7 runs (16 atoms, 32 k-points): from 9 s (bands at 7 k-points) to 42 s (bands at 103 k-points) on 16 vCPUs (AMD EPYC), summing to 2.6 min.", "Gaussian-process model of a hybrid's correction to the bands, 3 runs: 1 to 2 s each on 4 vCPUs (Intel Xeon), summing to 4 s.", "HSE06+SOC single point with band energies, 2 runs (16 atoms, 16 k-points, light settings): 73 s (bands at 12 k-points) and 2.1 min (bands at 18 k-points) on 16 vCPUs (AMD EPYC).", "r²SCAN+SOC single point with band energies, 5 runs (16 atoms, 32 k-points, bands at 106 k-points): 33 to 91 s each on 16 vCPUs (Intel Xeon), summing to 5.6 min.", "BoltzTraP2, band interpolation and Boltzmann transport, 3 runs (16 atoms, 10 bands): from 17 s (460 irreducible k-points) to 21 s (766 irreducible k-points) on 4 vCPUs (AMD EPYC), summing to 55 s.", "BoltzTraP2, band interpolation and search for valleys (16 atoms, 10 bands, 242 irreducible k-points): 3 s on 4 vCPUs (AMD EPYC).", "Together these used 3.2 vCPU-hours."]}}